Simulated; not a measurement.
{"formula": "ScGaTeO6", "space_group": "P-31c", "property": "refractive index and optical absorption", "method": {"name": "r²SCAN by independent particles, moved to HSE06's gap, without excitons, local fields, phonons or spin–orbit coupling", "program": "dft", "known_error": "In our tests on 54 crystals with direct gaps over 1.2 eV, it missed the refractive index measured below the gap by 3% on average, while Abbe numbers were about a quarter too high, and absorption near the edge was often only half the measured."}, "notes": ["If p, d or f levels of Te form a band edge, spin–orbit coupling mixes them, which can brighten a weak or forbidden transition, though not one that parity forbids.", "Coordinates of k are in the reciprocal axes of the conventional cell.", "The remaining notes are on the crystal's structure and ground state.", "The gap in r²SCAN is typically 20 to 30% too narrow, by our tests."], "structure": {"cell": {"a": 5.038, "c": 9.15}, "sites": [["Sc", "2b", 0, 0, 0], ["Ga", "2c", "1/3", "2/3", 0.25], ["Te", "2d", "2/3", "1/3", 0.25], ["O", "12i", 0.0082, 0.3543, 0.6342]], "relaxed_in": "r²SCAN", "starting_structure": "a calculated one from the Alexandria database"}, "values": {"refractive_index_at_long_wavelengths": 1.93, "electronic_permittivity": 3.71, "refractive_index_at_589_nm": 1.96, "refractive_index_at_589_nm_by_polarisation": {"across c": 1.97, "along c": 1.93}, "birefringence_at_long_wavelengths": 0.041, "birefringence_at_589_nm": 0.041, "abbe_number": 44, "onset_of_direct_absorption_at_1_per_μm_eV": 5.39, "onset_above_band_gap_eV": 0.13, "onset_of_direct_absorption_at_10_per_μm_eV": 5.76, "direct_absorption_at_589_nm_per_μm": 0, "efficiency_of_an_ideal_solar_cell_0.5_μm_thick_by_direct_absorption_percent": 0.0}, "ground_state": {"method": "r²SCAN", "program": "dft", "energy_above_hull_meV_per_atom": 23, "magnetic_order": "none"}, "notes_on_the_results": {"notes": ["Every transition is moved up by 1.25 eV, which makes the least direct gap 5.32 eV, as in HSE06. The band gap in HSE06 is 5.26 eV, and without phonons nothing is absorbed between the two.", "The transition across r²SCAN's least direct gap, at a point near k = (0.45, 0, 0), is weak: its Kane energy 2|p|²/m is 0.05 eV, as a mean over polarisations (0.03 across c and 0.09 along c). The first transition at that point whose mean Kane energy is 1 eV or more lies 2.79 eV higher.", "The polarisations' onsets lie close together: their spread, from where one reaches 1 per μm to where all do, is 0.05 eV.", "Up to 12 eV, the mean ε₂, smoothed, has peaks of 3.4 at 7.1 eV and 5.0 at 10.8 eV.", "The onsets share the error of HSE06's gap. In our tests on crystals other than halides to which it gave 4 to 6 eV, HSE06 missed 14 measured band gaps by 0.4 eV on average, nearly always too narrow, and 28 edges of absorption by as much, either way."]}, "run_times": {"this_property": ["HSE06 single point with band energies (18 atoms, 32 k-points, bands at 2 k-points): 18 s on 16 vCPUs (AMD EPYC).", "r²SCAN single point with independent-particle optics, 2 runs (18 atoms, 108 k-points): 14 s (1 k-point for the optics, 39 empty bands) and 5.4 min (58 empty bands) on 4 vCPUs (AMD EPYC).", "Together these used 27 vCPU-minutes."]}}